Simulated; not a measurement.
{"formula": "Sc3Ti3In2", "space_group": "Pm", "property": "plasma frequency and Fermi velocity", "method": {"name": "r²SCAN", "program": "The DFT code and BoltzTraP2 26.3.1", "known_error": "In our tests on 28 metals, its plasma frequencies missed the measured ones by 13% in the median and were mostly too high, most of all in the magnets Fe and FeSn, at 1.7 and 2.6 times the measured."}, "notes": ["BoltzTraP2 interpolated the bands from 968 irreducible k-points. The sums over the Fermi surface are at 300 K, without spin–orbit coupling. The plasma frequency is Drude's, unscreened. All electrons are taken to have one mean free path λ, which isn't calculated. Correlations that make electrons heavier are left out.", "These are the figures of the magnetic order that is given, and can change much with that order.", "The remaining notes are on the crystal's structure and ground state.", "r²SCAN can give a metal moments that are too large, or that the real one lacks, and can choose the wrong order."], "values": {"plasma_frequency_eV": 1.9, "rms_fermi_velocity_1e5_m_per_s": 2.49, "resistivity_times_mean_free_path_1e-16_ohm_m2": 36.8, "lowest_plasma_frequency_eV": 1.68, "highest_plasma_frequency_eV": 2.06, "resistivity_times_mean_free_path_along_best_axis_1e-16_ohm_m2": 30.2, "resistivity_times_mean_free_path_along_worst_axis_1e-16_ohm_m2": 45.8, "spin_polarisation_of_current_percent": 30}, "structure": {"cell": {"a": 6.08, "b": 4.982, "c": 6.153, "beta": 116.05}, "sites": [["Sc", "1a", 0, 0, 0], ["Sc", "1a", 0.4927, 0, 0.495], ["Sc", "1b", 0.6805, 0.5, 0.2821], ["Ti", "1a", 0.0001, 0, 0.5107], ["Ti", "1b", 0.1823, 0.5, 0.7863], ["Ti", "1b", 0.6997, 0.5, 0.7835], ["In", "1a", 0.4981, 0, 0.9786], ["In", "1b", 0.1802, 0.5, 0.3061]], "relaxed_in": "r²SCAN", "starting_structure": "a calculated one from the Open Quantum Materials Database"}, "ground_state": {"method": "r²SCAN", "program": "dft", "energy_above_hull_meV_per_atom": 34, "magnetic_order": "ferromagnetic"}, "notes_on_the_results": {"notes": ["The plasma frequency is 2.06 eV at 6° from the normal to the ab plane, 1.94 along b and 1.68 at 6° from a, with a root mean square of 1.90.", "The resistivity times λ is 30.2 × 10⁻¹⁶ Ω m² at 7° from the normal to the ab plane, 37.8 along b and 45.8 at 7° from a, with a harmonic mean of 36.8.", "The mean plasma frequency is 1.53 eV for the majority spin and 1.13 eV for the minority spin, which add in squares. In these sums the two spins have 0.40 and 0.06 states per eV and atom, with root-mean-square velocities of 2.16 and 4.01 × 10⁵ m/s. With one relaxation time, the current's spin polarisation is 30%, in favour of the majority spin."]}, "run_times": {"this_property": ["r²SCAN single point with band energies, 5 runs (8 atoms, 576 k-points, spin-polarised): from 73 s (bands at 131 k-points) to 3.0 min (bands at 320 k-points) on 16 vCPUs (Intel Xeon), summing to 9.9 min.", "BoltzTraP2, band interpolation and Boltzmann transport, 3 runs (8 atoms, 11 bands): from 4 s (131 irreducible k-points) to 9 s (968 irreducible k-points) on 4 vCPUs (AMD EPYC), summing to 18 s.", "Together these used 2.7 vCPU-hours."]}}